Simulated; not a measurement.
{"layers_of": "Me-amd", "formula": "C4H9N2", "series": "Only the coverage changes.", "abbreviations": {"Me-amd": "N,N'-dimethylacetamidinate, C4H9N2"}, "face": "Ru(10-11)", "about": "Part of a network of reactions for the thermal atomic layer deposition of Ru on itself. The slab was cut from the crystal at rev-vdW-DF2's lattice (a = 2.711, c = 4.276 Å), and is 6.5 Å thick, with its lowest 50% of atoms held. In rev-vdW-DF2 its surface energy is 10% above that of the lowest face that was tried, (0001). In rev-vdW-DF2's tests of this slab with Cl, CO and an adatom, a finer k-mesh than the energies' moved an energy of adsorption by up to 0.02 eV (1.0%), a wider cell (where the site was the same) by 0.008 eV (0.4%), and more held layers by 0.09 eV (4.8%), where the percentages are of those energies' mean size.", "method": "Plane-wave PAW DFT in our DFT code. rev-vdW-DF2 made the structures and vibrations, from starts that learned potentials proposed, and r²SCAN+rVV10, optB88-vdW and RPBE are single points on those structures. optB88-vdW is close kin to rev-vdW-DF2, so their agreement shows little. RPBE has no dispersion, so it binds large fragments too weakly, to the slab and to each other. A star marks what is adsorbed. Energies are electronic, with no zero-point energy unless they say so. PET-MAD ran with D3 dispersion. The slab is Ru56, with its lowest 28 atoms held, in a cell of 0.93 nm² by 25 Å, with a dipole correction. Its k-mesh is 2×2 shifted for structures and 3×3 for energies, which are extrapolated from a Gaussian smearing of 0.2 eV. Each energy had a search for lower electronic states. rev-vdW-DF2's also tested for a magnet, and the other methods have spin only where it found one. Each layer is the lowest that was found with every copy whole and touching the slab, and with no atom of the slab over about 1.8 Å from its site. It has to repeat with the cell, so an order that doesn't fit is missed. Copies may not come within bonding distance, of about 1.25 single bonds, except by metal, Si or B atoms, or as bare P. Nothing here tests a layer against breaking up, or against a compound of the film. The cell holds only a few copies, and some counts can't pack evenly in it. So where the binding jumps, and by how much, depends on the cell as well as on the ligand. ", "known_errors": ["Against 9 binding energies of H, O and small molecules on Ru, Rh and Ir, derived from measurements, the mean absolute error was 0.33 eV (29% of the mean size) in rev-vdW-DF2, 0.49 (43%) in r²SCAN+rVV10, 0.33 (29%) in optB88-vdW and 0.29 (25%) in RPBE. In rev-vdW-DF2, all of them were too strong. RPBE's error is mostly that of NH₃ and two alkanes, which it binds too weakly or not at all. In rev-vdW-DF2, 7 differences between them of over 0.2 eV (0.61 on average) were 25% off, and 100% had the right sign. So rev-vdW-DF2 missed our pass mark (0.2 eV and 25%, with differences under 50% off and 85% right in sign). Trends between faces are barely tested. No measured case had a halogen, a precursor or a large ligand, or was on Mo or a compound.", "Against the 7 densest layers seen in vacuum on Ru and Rh, the mean absolute error was 0.10 of a layer (17% of the mean size) in rev-vdW-DF2, 0.14 (23%) in r²SCAN+rVV10, 0.10 (17%) in optB88-vdW and 0.08 (14%) in RPBE. Ours end where one more molecule binds by under 30 kT, partly at assumed temperatures, and Cl's and Br's were 56% and 31% too dense in rev-vdW-DF2, though slow sticking may limit the measured ones. Against 2 measured falls of binding with coverage on Ru, the mean absolute error was 0.18 eV (41% of the mean size) in rev-vdW-DF2, 0.15 (34%) in r²SCAN+rVV10, 0.18 (40%) in optB88-vdW and 0.07 (16%) in RPBE. So rev-vdW-DF2 met our pass mark (20% in the layers, and 0.2 eV and 50% in the falls). No measured case was of a large ligand, or on Mo or a compound.", "For 42 random fragments and faces, a search twice as long from another seed differed by 0.010 eV a copy on average over 216 counts (4% of their mean change with coverage), and 0.24 at worst, where no atom of the slab had moved by over 0.8 Å. Where one had, it was 0.037 eV a copy on average over 69 counts (11% of their mean change with coverage), and 0.23 at worst.", "In 54 random cases with no spin in the narrower cells, VASP's r²SCAN+rVV10 gave the changes in a copy's mean energy with coverage within 0.011 eV of this program's on average (2.4% of their mean size), and 0.05 eV at worst."], "search": "At each count the learned potential PET-MAD began 64 to 96 relaxations, of ordered and random arrangements and of changes to the lowest. Another learned potential also ranked the lowest, with short anneals. DFT relaxed up to 5 of each count, and a lower one may exist.", "reaction": "4 CH4(g) + 2 NH3(g) → Me-amd* + 6.5 H2(g)", "how_to_read": "A further copy's energy is the mean for those added since the row before. Structures have z from the clean slab's highest atom, and leave out H. Distances between copies leave out H.", "clean_face_in_rev-vdW-DF2": {"sides_Å": [[9.76, 0.0], [-4.88, 9.49]], "repeats_of_its_smallest_cell": 7, "work_function_eV": 5.2, "highest_atoms_Å": "Ru 1.23 8.14 -2.28; Ru 1.23 5.43 -2.28; Ru 6.10 6.79 -2.28; Ru 1.23 2.72 -2.28; Ru 6.10 4.07 -2.28; Ru 1.23 0.01 -2.28; Ru 6.10 1.36 -2.28; Ru 3.48 6.78 -1.94; Ru 3.48 4.07 -1.94; Ru -1.40 5.43 -1.94; Ru 3.48 1.36 -1.94; Ru -1.40 2.72 -1.94; Ru -1.40 8.14 -1.94; Ru 8.35 0.00 -1.94; Ru 0.13 6.78 -0.28; Ru 0.13 4.07 -0.28; Ru 5.01 5.43 -0.28; Ru 0.13 1.36 -0.29; Ru 5.01 2.72 -0.28; Ru 5.01 8.14 -0.29; Ru 5.01 0.01 -0.28; Ru 2.35 8.14 0.00; Ru 2.35 5.43 0.00; Ru -2.53 6.78 0.00; Ru 2.35 2.72 0.00; Ru 7.22 4.07 0.00; Ru 2.35 0.01 0.00; Ru 7.22 1.36 0.00"}, "layers": [{"copies": 1, "per_nm²": 1.1, "each_further_copy_eV": {"rev-vdW-DF2": 2.0, "r²SCAN+rVV10": 2.32, "optB88-vdW": 1.98, "RPBE": 4.55, "range": "2.57 eV, 95% of their mean size (0.34 eV without RPBE)", "signs": "agree"}, "in_rev-vdW-DF2": {"copies_by_their_bonds": {"C to 2 Ru; N to 2 Ru (×2)": 1}, "bonds_to_the_slab_Å": {"C–Ru": "2.34 to 2.45", "N–Ru": "2.08 to 2.11"}, "mean_bader_charge_e": -0.61, "work_function_eV": 3.9, "largest_move_of_a_slab_atom_Å": 0.14, "structure_Å": "C 4.11 6.32 2.59; N 3.90 5.33 1.52; C 3.22 4.14 1.85; C 2.33 4.16 3.08; N 3.84 2.90 1.51; C 4.06 1.95 2.61"}}, {"copies": 2, "per_nm²": 2.2, "each_further_copy_eV": {"rev-vdW-DF2": 2.33, "r²SCAN+rVV10": 2.67, "optB88-vdW": 2.26, "RPBE": 5.15, "range": "2.89 eV, 93% of their mean size (0.41 eV without RPBE)", "signs": "agree"}, "mean_of_all_copies_eV": {"rev-vdW-DF2": 2.16, "r²SCAN+rVV10": 2.49, "optB88-vdW": 2.12, "RPBE": 4.85}, "in_rev-vdW-DF2": {"copies_by_their_bonds": {"C to 1 Ru; N to 2 Ru (×2)": 2}, "bonds_to_the_slab_Å": {"C–Ru": "2.22", "N–Ru": "2.08 to 2.13"}, "to_the_nearest_other_copy_Å": "3.55", "mean_bader_charge_e": -0.7, "work_function_eV": 3.23, "largest_move_of_a_slab_atom_Å": 0.17, "structure_Å": "C 8.99 1.95 2.64; N 8.71 1.04 1.52; C 8.13 -0.23 1.86; C 7.27 -0.24 3.11; N 8.85 -1.40 1.55; C 8.92 -2.46 2.56; C -0.76 6.18 2.64; N -1.04 7.09 1.52; C -1.62 8.36 1.87; C -2.48 8.37 3.12; N -0.91 9.53 1.55; C -0.84 10.59 2.56"}}, {"copies": 3, "per_nm²": 3.2, "each_further_copy_eV": {"rev-vdW-DF2": 3.39, "r²SCAN+rVV10": 3.85, "optB88-vdW": 3.05, "RPBE": 5.84, "range": "2.79 eV, 69% of their mean size (0.80 eV without RPBE)", "signs": "agree"}, "mean_of_all_copies_eV": {"rev-vdW-DF2": 2.57, "r²SCAN+rVV10": 2.94, "optB88-vdW": 2.43, "RPBE": 5.18}, "in_rev-vdW-DF2": {"copies_by_their_bonds": {"N to 1 Ru (×2)": 2, "C to 2 Ru; N to 2 Ru (×2)": 1}, "bonds_to_the_slab_Å": {"C–Ru": "2.30 to 2.46", "N–Ru": "2.07 to 2.11"}, "to_the_nearest_other_copy_Å": "3.29 to 3.32", "mean_bader_charge_e": -0.55, "work_function_eV": 2.78, "largest_move_of_a_slab_atom_Å": 0.15, "structure_Å": "C 7.97 2.38 2.87; N 7.49 1.23 2.12; C 7.00 0.17 2.78; C 6.75 0.22 4.27; N 6.71 -0.95 2.10; C 5.86 -1.91 2.82; C -3.83 10.10 2.83; N -3.01 9.13 2.11; C -2.72 8.01 2.78; C -2.95 7.96 4.27; N -2.26 6.94 2.12; C -1.80 5.78 2.87; C 4.20 2.01 2.61; N 3.86 2.92 1.50; C 3.25 4.16 1.85; C 2.41 4.16 3.11; N 3.95 5.35 1.53; C 4.23 6.30 2.61"}}, {"copies": 4, "per_nm²": 4.3, "each_further_copy_eV": {"rev-vdW-DF2": 6.4, "r²SCAN+rVV10": 6.58, "optB88-vdW": 6.32, "RPBE": 10.62, "range": "4.30 eV, 57% of their mean size (0.26 eV without RPBE)", "signs": "agree"}, "mean_of_all_copies_eV": {"rev-vdW-DF2": 3.53, "r²SCAN+rVV10": 3.85, "optB88-vdW": 3.4, "RPBE": 6.54}, "in_rev-vdW-DF2": {"copies_by_their_bonds": {"N to 1 Ru; N to 2 Ru": 2, "N to 1 Ru (×2)": 1, "H to 1 Ru; N to 1 Ru; N to 2 Ru": 1}, "bonds_to_the_slab_Å": {"H–Ru": "1.94", "N–Ru": "2.09 to 2.26"}, "to_the_nearest_other_copy_Å": "2.78 to 2.92", "mean_bader_charge_e": -0.51, "work_function_eV": 2.28, "largest_move_of_a_slab_atom_Å": 0.15, "structure_Å": "C 3.18 3.63 2.71; N 2.62 2.43 2.14; C 2.33 1.36 2.88; C 2.46 1.35 4.39; N 2.02 0.21 2.26; C 1.58 -0.87 3.13; C 5.17 0.77 2.15; N 5.84 1.95 1.65; C 6.18 2.88 2.60; C 5.91 2.61 4.07; N 6.69 4.01 2.18; C 6.72 5.11 3.12; C 0.35 4.50 2.92; N -0.11 3.56 1.92; C -0.60 2.46 2.44; C -0.78 2.36 3.94; N -0.92 1.40 1.63; C -1.19 0.19 2.39; C 3.81 6.56 2.60; N 2.61 6.77 1.79; C 1.51 7.16 2.49; C 1.59 7.42 3.98; N 0.35 7.18 1.85; C -0.80 7.49 2.64"}}], "denser_layers": "The search stopped once further copies bound over 3.5 eV more weakly than a lone one on PET-MAD. Beyond 3 in the cell further copies bind over 3.5 eV more weakly than a lone one in rev-vdW-DF2, so those rows are forced packings. A real layer may saturate well before that.", "whether_the_methods_agree_on_further_copies": {"margin_eV": 0.05, "on_each_member's_sign": {"agree": 4, "disagree": 0}, "on_each_pair's_order": {"agree": 6, "disagree": 0}}, "run_times": ["a search for a fragment's layers with the learned potential PET-MAD (131 atoms): 1,507 s on 16 vCPUs (AMD EPYC).", "anneals by molecular dynamics, and relaxations with a learned potential, and not DFT, 4 runs (71 to 116 atoms): 91 to 234 s each on one shared H100.", "relaxations with a learned potential, and not DFT, 4 runs (71 to 116 atoms): 1 to 3 s each on one shared H100.", "rev-vdW-DF2 relaxation of a slab in our DFT code, 19 runs (56 to 116 atoms): 27 to 316 s each on 16 vCPUs (AMD EPYC, Intel Xeon).", "rev-vdW-DF2 single point on a slab in our DFT code, with a search for lower electronic states, 6 runs (56 to 116 atoms): 19 to 481 s each on 16 vCPUs (AMD EPYC).", "r²SCAN+rVV10 single point on a slab in our DFT code, with a search for lower electronic states, 5 runs (56 to 116 atoms): 107 to 446 s each on 16 vCPUs (AMD EPYC, Intel Xeon).", "optB88-vdW single point on a slab in our DFT code, with a search for lower electronic states, 5 runs (56 to 116 atoms): 49 to 117 s each on 16 vCPUs (AMD EPYC, Intel Xeon).", "RPBE single point on a slab in our DFT code, with a search for lower electronic states, 5 runs (56 to 116 atoms): 29 to 104 s each on 16 vCPUs (AMD EPYC, Intel Xeon)."]}